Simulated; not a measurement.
{"formula": "LiAlO2", "space_group": "P4_12_12", "property": "sound speeds, the Debye temperature, and rough estimates of the thermal conductivity", "method": {"name": "Christoffel's equation for sound, starting from the crystal as relaxed in r²SCAN+D3", "program": "dft", "run_in": "r²SCAN+D3", "by_quantity": ["Debye temperature, longitudinal speed of sound, transverse speed of sound: r²SCAN+D3, from the elastic constants"], "in_general": "The elastic constants, from strained cells in the ground state's own method, give the speeds and the Debye temperature. Cahill's model gives the conductivity of a glass, and Slack's formula a rough one for the crystal, with no scattering calculated and the anharmonicity guessed from Poisson's ratio. In our test on 51 measured crystals, with r²SCAN's elastic constants, Slack's was typically off by a factor of 2.6, either way. The ground state's own program gives the stresses. Our own scripts fit the elastic constants to them, and apply the published formulas."}, "structure": {"cell": {"a": 5.134, "c": 6.219}, "sites": [["Li", "4a", 0.1864, 0.1864, 0], ["Al", "4a", 0.8251, 0.8251, 0], ["O", "8b", 0.1662, 0.7927, 0.9795]], "relaxed_in": "r²SCAN+D3", "starting_structure": "a measured one from the Crystallography Open Database"}, "values": {"longitudinal_sound_speed_of_a_polycrystal_in_km/s": 8.11, "shear_sound_speed_of_a_polycrystal_in_km/s": 4.49, "Debye_mean_of_the_sound_speeds_in_km/s": 4.97, "highest_sound_speed_in_any_direction_in_km/s": 8.55, "lowest_sound_speed_in_any_direction_in_km/s": 3.5, "acoustic_impedance_of_a_polycrystal_in_MRayl": 21.7, "Debye_temperature_from_the_elastic_constants_in_K": 681, "least_lattice_thermal_conductivity_at_300_K_by_Cahill's_model_in_W/(m_K)": 1.48, "lattice_thermal_conductivity_at_300_K_by_Slack's_formula_in_W/(m_K)": 6.9}, "notes_on_the_results": {"notes": ["Sound, from the elastic constants by the DFT code's r²SCAN+D3: in a polycrystal 8.11 km/s lengthwise and 4.49 in shear, from a bulk modulus of 104 GPa, a shear modulus of 53.8 GPa and a density of 2.67 g/cm³. Its acoustic impedance is 21.7 MRayl.", "The three waves' speeds in km/s are 7.36, 5.04 and 4.93 along a; 8.37, 4.93 and 4.93 along c. Over all directions they range from 3.50 to 8.55.", "Debye temperature: 681 K, from a mean speed of 4.97 km/s, which is over the single crystal's directions and weights the slowest waves most.", "Cahill's model gives 1.48 W/(m K) at 300 K for the conductivity that its lattice would have as a glass, which is roughly the least that it could have.", "Slack's formula gives 6.9 W/(m K) at 300 K, for 16 atoms in the primitive cell and a Grüneisen parameter of 1.65, which is only guessed from Poisson's ratio, 0.28. No scattering of phonons was calculated."]}, "run_times": {"this_calculation": ["r²SCAN+D3 relaxation in a fixed cell for the elastic constants, 4 runs (16 atoms, 108 k-points): from 7 s (4 steps) to 11 s (5 steps) on 16 vCPUs (AMD EPYC), summing to 37 s.", "r²SCAN+D3 relaxation in a fixed cell for the elastic constants (16 atoms, 108 k-points, 1 step): 7 s on 4 vCPUs (AMD EPYC).", "Together these used 10 vCPU-minutes."]}}